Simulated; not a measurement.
{"formula": "Y2Ti2O7", "space_group": "Fd-3m", "property": "the elastic constants, and the bulk, shear and Young's moduli", "method": {"name": "small strains, starting from the crystal as relaxed in r²SCAN+D3", "program": "our DFT code", "run_in": "r²SCAN+D3", "as_run": ["Our DFT code strained the relaxed crystal, in r²SCAN+D3."], "in_general": "The cell is strained slightly along each independent direction, its atoms are relaxed, and the elastic constants are read from the stresses, in the ground state's own method and magnetic order. The moduli are Hill's means for a dense polycrystal at 0 K. They say how a perfect crystal gives at first, and nothing of when it yields or breaks. Our DFT code, VASP or ABINIT gives the forces and stresses, and our own scripts fit the constants to them. Outside our DFT code they also relax the atoms, and they correct VASP's stress for its cutoff."}, "notes": ["Our DFT code strained the relaxed crystal, in r²SCAN+D3."], "values": {"bulk_modulus_in_GPa": 207, "shear_modulus_in_GPa": 113, "Young's_modulus_in_GPa": 286}, "structure": {"origin_choice": 2, "cell": {"a": 10.067}, "sites": [["Y", "16c", 0, 0, 0], ["Ti", "16d", 0.5, 0.5, 0.5], ["O", "8a", 0.125, 0.125, 0.125], ["O", "48f", 0.4202, 0.125, 0.125]], "relaxed_in": "r²SCAN+D3", "starting_structure": "a measured one from the Crystallography Open Database"}, "notes_on_the_results": {"notes": ["Elastic constants in GPa (atoms relaxed under strains of about 1%): C₁₁ = 368, C₁₂ = 127, C₄₄ = 108.", "A polycrystal, by Hill's mean: bulk modulus 207 GPa, shear modulus 113 GPa, Young's modulus 286 GPa, Poisson's ratio 0.27."]}, "run_times": {"this_calculation": ["Our DFT code, r²SCAN+D3 relaxation in a fixed cell for the elastic constants, 2 runs (22 atoms, 4×4×4 k-mesh, 5 steps): 15 to 24 s each on 16 vCPUs (AMD EPYC)."]}}